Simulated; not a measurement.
{"material": "amorphous SiO₂/largely crystalline HfO₂ with an oxide layer of 75% Be and 25% Ga", "family": "dipole layers between amorphous silica and largely crystalline hafnia", "design": {"dopant": "Ga", "codopant": "Be", "share": 75}, "added_cations_1e14_per_cm2": {"Be": 5.44, "Ga": 1.81}, "method": "Learned potentials made this structure. NEP89 quenched the two films, and PET-MAD relaxed them, and then, with every mass set to 25 u, melted the middle of the stack at 5000 K, held it at 3200 K for 4.5 ps, cooled it to 1400 K in 9 ps and then to 100 K, and relaxed it. r²SCAN at 500 eV (PAW, Γ point, dipole correction) then relaxed it for up to 12 steps, towards 0.12 eV/Å. Atoms tagged 0 stayed where the potentials put them, and those tagged 2 moved as one body. The undoped stacks' and crystalline oxides' values were calculated beforehand in the DFT code, with the same PAW files. A threshold shift is the vacuum step of a blank, which is the same stack with a layer of HfO₂, less this stack's.", "check_against_measurements": "This method missed its check: for six elements, differences between mean shifts were 0.32 V off, where 0.25 was allowed and predicting no change gives 0.44. That supports a large change's direction, and not its size. The other quantities are unchecked. No measured shift was compared for Be. No measured shift was compared for Ga.", "limits": "There is no silicon channel, gate metal or fixed charge, and the layer was put at the interface by hand. The potentials have no explicit long-range electrostatics. PET-MAD's energies favour large dipoles more than r²SCAN's do, so it probably exaggerates differences between layers. The slab's free faces can set its gap. The melt's height is fixed by an assumed volume for each oxide, which the added thickness mostly repeats.", "note": "This is one small glass. Its step scatters from glass to glass by 0.6 to 1.2 V, depending on the layer, so only the mean of many is a prediction. A state's shares are as the DFT code divides it among the atoms, and another division would give other shares.", "zero_of_the_shifts": "The blank only adds HfO₂ to HfO₂, which should shift nothing, yet its vacuum step lies 0.26 ± 0.05 V from that of the stack with no layer, for an unknown cause. So the zero of these shifts is unsure by about that much, and those from the blank were mostly more negative than the measured ones.", "threshold_shift_of_all_cells_V": {"mean": 0.144, "standard_error": 0.078, "cells": 127, "mean_from_the_stack_with_no_layer": 0.412}, "r2SCAN": {"vacuum_step_hafnia_less_silica_eV": -2.17, "slab_gap_eV": 2.574, "highest_filled_state_shares": {"O": 0.94, "Si": 0.04, "Hf": 0.0, "Be": 0.02, "Ga": 0.0}, "lowest_empty_state_shares": {"O": 0.42, "Si": 0.0, "Hf": 0.56, "Be": 0.01, "Ga": 0.01}, "threshold_shift_V": 0.552, "largest_force_left_eV_per_angstrom": 0.365, "dopants": {"Be": {"effective_coordination_number": 3.56, "oxygen_bond_angstrom": 1.605, "share_of_its_oxygens_on_Si": 0.47, "share_of_its_oxygens_on_Hf": 0.68}, "Ga": {"effective_coordination_number": 3.88, "oxygen_bond_angstrom": 1.836, "share_of_its_oxygens_on_Si": 0.38, "share_of_its_oxygens_on_Hf": 0.62}}, "Si_O_Si_bridges": 41, "oxygens_on_one_Si": 14, "O_O_bonds": 0}, "structure_from_the_learned_potentials": {"cell_angstrom": [10.5, 10.5, 28.0], "elements": "O O O O Si O Si O O O O O Si O O Si Si Si O Si Si O O O Si O Si O O Si O O O Si O O O O O Si Si O O Si O O O O O Si Si O O O O O O Si Si O Si O O O Si Si O O Si O O Si O O Hf Hf O O O O O O O O O Hf Hf O Hf O Hf Hf Hf Hf O O Hf O Hf O O O O O O O O Hf Hf O Hf Hf Hf O O O Hf O O O O O O Hf O Hf O O O O O O Hf Hf O O O Hf O O O O Hf Hf O Be O O O Be O O Ga O O Be Be Be Ga Be O", "tags": "10110000110111101011100100001110110111110001000101110100000011100101001011211212112221121211122221221211121222221122222121121111121221211112221211111111111111111", "positions_angstrom": [[3.615, 7.762, 10.821], [8.443, 6.073, 7.953], [7.301, 7.247, 12.17], [5.566, 0.016, 12.267], [9.724, 2.888, 8.435], [2.887, 0.908, 8.139], [4.263, 3.494, 7.107], [10.034, 6.24, 5.944], [0.601, 9.317, 10.35], [2.703, 1.99, 10.686], [4.219, 4.968, 6.44], [9.942, 6.591, 10.292], [3.579, 1.776, 9.341], [5.797, 6.667, 9.994], [1.515, 6.673, 11.829], [7.697, 0.242, 5.964], [2.708, 2.789, 12.07], [8.454, 5.959, 6.32], [7.035, 1.698, 10.936], [2.907, 7.38, 12.245], [7.304, 7.615, 13.733], [3.634, 6.554, 8.302], [2.22, 6.694, 6.138], [8.998, 0.079, 11.437], [1.938, 1.7, 7.053], [7.77, 4.581, 5.73], [6.352, 8.117, 6.224], [4.83, 7.526, 6.08], [7.86, 5.213, 10.414], [6.03, 0.451, 10.767], [9.035, 2.689, 12.193], [3.028, 2.708, 6.351], [8.906, 8.774, 9.05], [9.036, 5.598, 9.384], [8.655, 2.882, 7.247], [9.306, 1.902, 9.629], [7.288, 9.243, 13.92], [4.876, 9.187, 14.465], [5.956, 5.092, 12.237], [8.64, 1.63, 11.071], [7.491, 9.409, 8.608], [9.236, 10.458, 5.521], [0.541, 7.594, 8.038], [10.277, 9.643, 11.748], [6.641, 9.567, 5.492], [3.904, 3.24, 8.699], [10.012, 4.357, 9.069], [6.719, 9.744, 9.973], [6.643, 8.289, 7.807], [4.162, 6.519, 9.866], [6.687, 6.029, 11.199], [2.639, 8.619, 13.197], [7.672, 0.173, 7.599], [9.904, 8.176, 12.377], [0.144, 10.117, 7.806], [0.609, 8.67, 5.637], [5.844, 3.1, 6.936], [0.024, 8.908, 8.886], [0.727, 7.261, 6.438], [7.322, 1.73, 5.412], [10.449, 6.747, 11.806], [3.688, 6.199, 13.134], [3.746, 5.202, 10.653], [1.306, 0.767, 5.881], [0.179, 10.134, 6.175], [5.934, 10.196, 13.804], [0.671, 2.4, 7.854], [9.98, 5.528, 12.878], [3.73, 6.478, 6.704], [7.495, 7.1, 5.678], [4.837, 0.933, 9.831], [7.357, 3.101, 6.319], [5.412, 8.209, 16.9], [5.044, 0.525, 17.191], [7.421, 7.088, 22.16], [9.964, 2.839, 16.336], [9.269, 4.63, 15.278], [8.569, 1.839, 22.587], [5.486, 3.086, 17.717], [8.895, 3.59, 20.774], [3.878, 4.722, 15.465], [0.867, 1.15, 16.469], [3.319, 5.335, 22.585], [0.922, 3.586, 20.582], [0.882, 8.838, 22.54], [6.715, 1.843, 16.543], [1.35, 0.878, 14.384], [8.57, 8.837, 22.588], [6.703, 4.337, 18.659], [6.17, 3.591, 20.575], [6.086, 9.67, 18.183], [4.516, 3.004, 14.463], [3.58, 7.664, 17.673], [7.422, 3.589, 22.161], [3.325, 8.842, 22.584], [6.129, 8.84, 22.529], [4.761, 8.841, 21.054], [4.067, 3.561, 12.576], [10.013, 8.839, 21.065], [3.324, 1.839, 22.584], [9.984, 8.974, 18.936], [3.641, 3.589, 20.767], [0.232, 2.672, 14.473], [2.557, 5.828, 17.859], [4.637, 8.718, 19.081], [3.645, 7.089, 20.774], [0.903, 3.814, 17.449], [4.76, 1.841, 21.054], [7.424, 0.087, 22.161], [0.88, 1.84, 22.542], [10.012, 1.84, 21.066], [2.174, 3.587, 22.164], [9.194, 0.219, 18.151], [2.617, 2.328, 18.484], [8.894, 7.092, 20.769], [6.124, 5.34, 22.532], [2.174, 7.089, 22.165], [6.171, 7.087, 20.573], [0.923, 7.092, 20.581], [4.883, 5.19, 18.777], [3.644, 0.091, 20.768], [1.447, 3.734, 12.113], [10.213, 1.87, 18.826], [2.179, 0.088, 22.166], [2.492, 9.249, 17.743], [9.007, 7.324, 18.256], [7.963, 3.488, 17.202], [7.334, 0.923, 18.356], [3.537, 7.412, 15.544], [0.877, 5.343, 22.533], [7.36, 5.997, 17.562], [8.567, 5.341, 22.584], [4.758, 5.338, 21.056], [3.535, 3.936, 17.493], [6.128, 1.842, 22.528], [7.9, 8.98, 17.646], [8.727, 1.176, 16.298], [7.387, 5.299, 15.675], [6.16, 6.852, 14.715], [8.897, 0.089, 20.775], [0.923, 0.088, 20.585], [6.172, 0.088, 20.575], [2.826, 0.622, 17.162], [10.008, 5.342, 21.06], [9.806, 5.51, 18.986], [3.674, 6.098, 14.681], [2.68, 10.23, 15.302], [0.544, 10.484, 12.888], [2.83, 1.79, 13.409], [9.563, 5.819, 14.318], [8.499, 6.855, 14.585], [3.488, 2.35, 16.043], [0.731, 5.642, 17.794], [6.34, 3.618, 15.193], [5.96, 1.14, 14.635], [5.141, 7.927, 15.405], [4.411, 5.038, 12.047], [1.086, 2.819, 18.86], [10.359, 3.626, 12.87], [3.286, 8.955, 14.526], [10.301, 6.922, 16.869]]}, "structure_after_r2SCAN": {"cell_angstrom": [10.5, 10.5, 28.0], "elements": "O O O O Si O Si O O O O O Si O O Si Si Si O Si Si O O O Si O Si O O Si O O O Si O O O O O Si Si O O Si O O O O O Si Si O O O O O O Si Si O Si O O O Si Si O O Si O O Si O O Hf Hf O O O O O O O O O Hf Hf O Hf O Hf Hf Hf Hf O O Hf O Hf O O O O O O O O Hf Hf O Hf Hf Hf O O O Hf O O O O O O Hf O Hf O O O O O O Hf Hf O O O Hf O O O O Hf Hf O Be O O O Be O O Ga O O Be Be Be Ga Be O", "tags": "10110000110111101011100100001110110111110001000101110100000011100101001011211212112221121211122221221211121222221122222121121111121221211112221211111111111111111", "positions_angstrom": [[3.611, 7.707, 10.8], [8.443, 6.073, 7.953], [7.365, 7.128, 12.032], [5.295, -0.073, 12.094], [9.724, 2.888, 8.435], [2.887, 0.908, 8.139], [4.263, 3.494, 7.107], [10.034, 6.24, 5.944], [0.607, 9.301, 10.35], [2.645, 1.891, 10.595], [4.219, 4.968, 6.44], [9.732, 6.556, 10.374], [3.587, 1.775, 9.297], [5.794, 6.615, 9.952], [1.419, 6.587, 11.573], [7.697, 0.242, 5.964], [2.578, 2.725, 11.943], [8.454, 5.959, 6.32], [7.0, 1.658, 11.124], [2.778, 7.246, 12.114], [7.228, 7.606, 13.553], [3.634, 6.554, 8.302], [2.22, 6.694, 6.138], [9.008, 0.097, 11.425], [1.938, 1.7, 7.053], [7.77, 4.581, 5.73], [6.352, 8.117, 6.224], [4.83, 7.526, 6.08], [7.771, 5.029, 10.324], [5.994, 0.458, 10.717], [9.039, 2.72, 12.219], [3.028, 2.708, 6.351], [8.907, 8.781, 9.059], [8.977, 5.541, 9.378], [8.655, 2.882, 7.247], [9.211, 1.938, 9.631], [7.092, 9.22, 13.704], [4.656, 9.041, 14.252], [5.919, 5.035, 12.216], [8.623, 1.654, 11.106], [7.491, 9.409, 8.608], [9.236, 10.458, 5.521], [0.541, 7.594, 8.038], [10.267, 9.639, 11.728], [6.641, 9.567, 5.492], [3.904, 3.24, 8.699], [10.012, 4.357, 9.069], [6.729, 9.752, 9.975], [6.643, 8.289, 7.807], [4.164, 6.485, 9.832], [6.667, 5.914, 11.123], [2.388, 8.424, 13.099], [7.672, 0.173, 7.599], [9.889, 8.188, 12.379], [0.144, 10.117, 7.806], [0.609, 8.67, 5.637], [5.844, 3.1, 6.936], [0.024, 8.908, 8.886], [0.727, 7.261, 6.438], [7.322, 1.73, 5.412], [10.38, 6.734, 11.824], [3.53, 6.041, 13.001], [3.753, 5.148, 10.578], [1.306, 0.767, 5.881], [0.179, 10.134, 6.175], [5.685, 10.08, 13.604], [0.671, 2.4, 7.854], [10.052, 5.631, 13.05], [3.73, 6.478, 6.704], [7.495, 7.1, 5.678], [4.924, 1.016, 9.685], [7.357, 3.101, 6.319], [5.34, 8.008, 16.603], [4.852, 0.367, 16.959], [7.134, 7.044, 21.692], [9.639, 2.85, 16.179], [8.985, 4.539, 15.078], [8.282, 1.794, 22.12], [5.182, 2.972, 17.444], [8.608, 3.545, 20.307], [3.613, 4.5, 15.266], [0.483, 0.672, 16.39], [3.031, 5.29, 22.118], [0.634, 3.541, 20.114], [0.595, 8.793, 22.073], [6.531, 1.728, 16.288], [1.222, 0.875, 14.382], [8.283, 8.792, 22.12], [6.417, 4.327, 18.24], [5.882, 3.546, 20.108], [6.036, 9.511, 17.765], [4.251, 2.747, 14.294], [3.519, 7.399, 17.447], [7.134, 3.544, 21.694], [3.037, 8.797, 22.117], [5.841, 8.795, 22.062], [4.473, 8.796, 20.587], [3.97, 3.457, 12.441], [9.725, 8.794, 20.598], [3.036, 1.794, 22.116], [9.729, 8.755, 18.386], [3.353, 3.544, 20.299], [0.229, 2.715, 14.499], [2.351, 5.661, 17.587], [4.49, 8.728, 18.655], [3.358, 7.044, 20.307], [0.804, 3.68, 17.162], [4.473, 1.796, 20.587], [7.137, 0.042, 21.694], [0.592, 1.795, 22.075], [9.725, 1.795, 20.599], [1.887, 3.542, 21.697], [9.223, 0.081, 17.547], [2.36, 2.068, 18.27], [8.606, 7.047, 20.302], [5.837, 5.295, 22.064], [1.887, 7.044, 21.698], [5.884, 7.042, 20.106], [0.636, 7.047, 20.113], [4.638, 5.258, 18.332], [3.357, 0.047, 20.3], [1.32, 3.664, 11.999], [9.908, 1.885, 18.4], [1.891, 0.043, 21.699], [2.294, 8.908, 17.501], [8.836, 7.249, 17.313], [7.697, 3.36, 16.997], [7.274, 0.711, 17.895], [3.402, 7.2, 15.372], [0.589, 5.298, 22.066], [7.152, 5.899, 17.032], [8.279, 5.297, 22.117], [4.47, 5.293, 20.589], [3.197, 3.729, 17.212], [5.841, 1.797, 22.061], [7.834, 8.946, 16.852], [8.511, 1.222, 15.816], [7.091, 5.167, 15.151], [5.995, 6.794, 14.361], [8.61, 0.044, 20.308], [0.635, 0.043, 20.118], [5.884, 0.043, 20.108], [2.701, 0.301, 17.065], [9.721, 5.297, 20.593], [9.574, 5.597, 18.426], [3.445, 5.896, 14.523], [2.529, 10.089, 15.175], [0.517, 10.474, 12.881], [2.678, 1.701, 13.257], [9.629, 6.007, 14.58], [8.348, 6.914, 14.54], [3.061, 2.11, 15.821], [0.582, 5.531, 17.389], [6.09, 3.452, 14.934], [5.676, 1.001, 14.457], [4.957, 7.759, 15.131], [4.358, 4.953, 11.979], [0.865, 2.691, 18.513], [10.307, 3.731, 12.946], [3.071, 8.836, 14.362], [10.297, 6.607, 16.053]]}, "run_times": ["melt and quench of 2 cells with the learned potential PET-MAD, 64 runs (161 atoms): 1,880 to 5,848 s each on 4 vCPUs (AMD EPYC, Intel Xeon).", "r²SCAN relaxation, 127 runs (161 atoms): 128 to 845 s each on 16 vCPUs (AMD EPYC, Intel Xeon).", "HSE06 single point, 4 runs (161 atoms): 317 to 617 s each on 16 vCPUs (AMD EPYC)."]}